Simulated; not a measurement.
{"step": "WOCl4* + SiH3* → WOCl3* + SiH3Cl*", "face": "tetragonal WSi₂(112)", "about": "Part of a network of reactions for the thermal atomic layer deposition of WSi2 on itself. The slab was cut from the crystal at rev-vdW-DF2's lattice (a = 3.226, c = 7.858 Å), and is 8.4 Å thick, with its lowest 57% of atoms held and Si outermost. In rev-vdW-DF2 it had the lowest surface energy of 19 endings of 9 low-index faces that aren't polar, each in its smallest cell, at chemical potentials midway between those of the film's equilibria with its two neighbouring solids. In rev-vdW-DF2's tests of this slab with Cl, CO and an adatom, a finer k-mesh than the energies' moved an energy of adsorption by up to 0.005 eV (0.3%), a wider cell (where the site was the same) by 0.04 eV (2.4%), and more held layers by 0.09 eV (5.5%), where the percentages are of those energies' mean size. Its outer atoms shift off their symmetric places, in patterns that lie within 0.02 eV a cell of one another. The film is taken to be this form of the crystal, though it may grow in another, or be amorphous.", "method": "Plane-wave PAW DFT in our DFT code. rev-vdW-DF2 made the structures and vibrations, from starts that learned potentials proposed, and r²SCAN+rVV10, optB88-vdW and RPBE are single points on those structures. optB88-vdW is close kin to rev-vdW-DF2, so their agreement shows little, and RPBE has no dispersion, so it binds large fragments too weakly. A star marks what is adsorbed. Each fragment is alone in its cell on a clean face, where a film that grows is crowded and rough. Energies are electronic, with no zero-point energy unless they say so. The slab is W24Si60, with its lowest 48 atoms held, in a cell of 1.24 nm² by 27.5 Å, with a dipole correction. Its k-mesh is 2×2 shifted for structures and 3×3 for energies, which are extrapolated from a Gaussian smearing of 0.2 eV. Each energy had a search for lower electronic states. rev-vdW-DF2's also tested for a magnet, and the other methods have spin only where it found one. Wavenumbers are with the slab held still, so by the reduced mass the stretch of a bond to one of its atoms is too low, by up to about half where that atom is much the lighter. Reactants and products are each at their lowest found, and apart, from runs that aren't among those timed here. For a metal complex that any cycle doses, a whole silane, H2, O2, O3 and N2O, that is only among the forms in which it lands from the gas. Atoms count as bonded within 1.22 times the sum of their covalent radii plus 0.1 Å, and hollows of different stacking aren't told apart.", "search": "The learned potential PET-MAD began 36 scans and 80 guesses with the bonds half made, and refined the lowest, which it also tried at 24 other places. Another learned potential climbed from 32 copies of the lowest tops. A second search began from a low pose of WOCl4* that DFT had relaxed. DFT tried 4 of the lowest paths, and a lower one may exist. Moves between sites and conformers are taken to be faster than the step. One calculator jumped between all these structures, which is the likely cause of any warning on its trajectory's energy.", "known_errors": ["Against 15 barriers of small molecules on Ru, Rh, Ir and NiAl, derived from measurements (three are those of functionals that match molecular beams, one of them RPBE), the mean absolute error was 0.41 eV (46% of the mean size) in rev-vdW-DF2, 0.50 (55%) in r²SCAN+rVV10, 0.35 (39%) in optB88-vdW and 0.16 (18%) in RPBE. On average rev-vdW-DF2 put the 7 from the gas 0.56 eV (77%) too low, the 5 splittings on the surface 0.29 eV (31%) too low and the 3 recombinations 0.28 eV (22%) too high. In rev-vdW-DF2, 29 differences between them of over 0.2 eV (0.87 on average) were 58% off, and 86% had the right sign. So rev-vdW-DF2 missed our pass mark (0.2 eV and 25%, with differences under 50% off and 85% right in sign). RPBE met it. Trends between faces are barely tested. No measured case had a halogen, a precursor or a large ligand, or was on Mo or a silicide.", "In all 26 whole reactions that were checked against tabulated enthalpies (of metal halides, carbonyls and RuO₄), all four methods put the way from the gaseous precursor to the film too far uphill, by a mean 1.6 to 1.9 eV a molecule (47% to 57% of the mean size). Their spread doesn't show this error, and how it's shared among the steps is unknown.", "A random 162 steps were searched again on PET-MAD alone, about three times as hard and from another seed. In rev-vdW-DF2 its top was over 0.1 eV lower (about 14% of a typical barrier) in 24, and that much higher in 11. Only 10 of the lower ones were converged saddles that lead to the products, and those were at most 0.5 eV lower.", "As a test of the program alone, VASP made r²SCAN+rVV10 single points on the same structures for 1099 steps of smaller fragments without spin. Its barriers differed from our DFT code's by a mean 0.004 eV (0.6% of their mean size), and by at most 0.03."], "outcome": "The top is a saddle that was converged on DFT's forces, with a negative curvature along its mode. DFT relaxations from its two sides gave the structures before and after it. Those could stop at 0.05 eV/Å, so either may be a shelf and no true minimum.", "top_above_the_reactants_eV": {"r²SCAN+rVV10": 1.18, "optB88-vdW": 1.2, "RPBE": 1.39}, "reaction_energy_eV": {"rev-vdW-DF2": 0.08, "r²SCAN+rVV10": 0.03, "optB88-vdW": 0.17, "RPBE": 0.26, "range": "0.23 eV, 170% of their mean size (0.14 eV without RPBE)", "signs": "too near zero to tell"}, "rates": {"about": "By transition-state theory, at kT/h over the highest in free energy of the top and the two sides, with no tunnelling, diffusion or count of equivalent paths. Where two fragments meet, a constant is per site, and is to be multiplied by both coverages. The adsorbate's atoms vibrate harmonically on a rigid slab, with imaginary modes and those under 50 cm⁻¹ raised to that, which understates the entropy of what is loosely bound.", "°C": [200, 300, 400], "forward": {"rev-vdW-DF2_zero_point_change_to_the_top_eV": -0.05, "rev-vdW-DF2_prefactor_over_the_top_at_300_°C_per_s": "4.0e+11", "log10_rate_constant_per_s": {"rev-vdW-DF2": [-0.1, 2.0, 3.4], "r²SCAN+rVV10": [-0.5, 1.6, 3.1], "optB88-vdW": [-0.6, 1.5, 3.0], "RPBE": [-2.6, -0.2, 1.6], "range": [2.5, 2.2, 1.8], "range_without_RPBE": [0.5, 0.5, 0.4]}}, "backward": {"rev-vdW-DF2_zero_point_change_to_the_top_eV": -0.08, "rev-vdW-DF2_prefactor_over_the_top_at_300_°C_per_s": "2.5e+11", "log10_rate_constant_per_s": {"rev-vdW-DF2": [0.9, 2.7, 4.0], "r²SCAN+rVV10": [0.0, 2.0, 3.4], "optB88-vdW": [1.3, 3.1, 4.3], "RPBE": [0.2, 2.2, 3.5], "range": [1.3, 1.1, 0.9], "range_without_RPBE": [1.3, 1.1, 0.9]}}}, "in_rev-vdW-DF2": {"apart": {"WOCl4*": "W to 1 Si and 1 W; Cl to 1 Si; O to 1 Si", "SiH3*": "Si to 1 Si", "WOCl3*": "W to 5 Si and 2 W; Cl to 1 Si (×2); O to 1 Si and 1 W", "SiH3Cl*": "no bond to the slab"}, "along_the_path": {"before": {"eV_against_the_top_on_the_structures_mesh": -1.05, "parting_W1–Cl4_Å": 2.35, "forming_Cl4–Si7_Å": 3.52, "bonded": "W to 1 Si and 1 W; Cl to 1 Si; O to 1 Si; Si to 1 Si"}, "top": {"eV_against_the_top_on_the_structures_mesh": 0.0, "parting_W1–Cl4_Å": 2.42, "forming_Cl4–Si7_Å": 2.62, "bonded": "W to 1 Si and 1 W; Cl to 1 Si; O to 1 Si; Si to 1 Si; H to 1 Si"}, "after": {"eV_against_the_top_on_the_structures_mesh": -1.06, "parting_W1–Cl4_Å": 5.85, "forming_Cl4–Si7_Å": 2.09, "bonded": "W to 2 Si and 1 W; Cl to 1 Si; O to 1 Si; Si to 1 Si; H to 1 Si"}}, "at_the_top": {"bonds_to_the_slab_Å": {"W1–Si(s)": [2.51], "W1–W(s)": [3.4], "Cl3–Si(s)": [2.17], "O6–Si(s)": [1.78], "Si7–Si(s)": [2.36], "H9–Si(s)": [1.72]}, "own_bonds_Å": {"W1–Cl2": 2.36, "W1–Cl3": 2.81, "W1–Cl4": 2.42, "W1–Cl5": 2.33, "W1–O6": 1.82, "Cl4–Si7": 2.62, "Si7–H8": 1.5, "Si7–H9": 1.72, "Si7–H10": 1.5}, "bader_charge_e": -1.67, "bader_charges_e": {"W1": 1.8, "Cl2": -0.5, "Cl3": -0.68, "Cl4": -0.57, "Cl5": -0.47, "O6": -1.2, "Si7": 1.76}, "work_function_eV": {"clean": 4.63, "with_it": 5.36}, "d_band_centre_of_the_bonded_atoms_when_clean_eV": -0.31, "largest_move_of_a_slab_atom_Å": 0.52, "wavenumbers_cm-1": "157i 38 59 64 70 89 100 107 130 132 139 173 189 201 278 284 297 312 342 384 417 475 662 687 727 907 1020 1067 2098 2137", "structure_Å": "W1 0.00 0.00 2.04; Cl2 -2.18 -0.66 2.66; Cl3 2.45 1.37 2.18; Cl4 1.58 -1.75 2.58; Cl5 0.16 0.52 4.31; O6 -0.42 1.63 1.34; Si7 1.95 -4.29 2.01; H8 0.74 -4.98 2.56; H9 1.07 -3.52 0.75; H10 2.91 -3.98 3.12; W(s) 1.06 -0.02 -1.20; Si(s) -0.75 -1.37 0.08; Si(s) 2.69 1.59 0.04; Si(s) 0.09 2.21 -0.26; Si(s) 2.97 -5.09 0.04; Si(s) 0.09 -4.22 -0.47"}}, "notes": ["SiH3Cl* is taken as it lands from the gas, with no full bond from its Si to the slab. A form with one may be much lower, and may be the one in which it lands on another face.", "Past the top further bonds part, to give WOCl2* + SiH2Cl* + Cl* + H*, so the path doesn't end at the equation's products, and any backward rate follows only from detailed balance."], "doubts": ["Some of these results are doubtful; see the notes after them."], "notes_on_the_results": {"doubts": ["WOCl3* moves an atom of the slab by 1.48 Å, so it doesn't simply lie on the face as that was cut."]}, "run_times": ["a search for a fragment's poses with the learned potential PET-MAD (90 atoms): 871 s on 16 vCPUs (AMD EPYC).", "a search for a step's saddles with the learned potential PET-MAD, 2 runs (94 atoms): 1,751 to 4,881 s each on 16 vCPUs (AMD EPYC, Intel Xeon).", "rev-vdW-DF2 search for a saddle and its ends in our DFT code, with the learned potential PET-MAD choosing the steps, 3 runs (94 atoms): 460 to 3,954 s each on 16 vCPUs (AMD EPYC).", "rev-vdW-DF2 relaxation of a slab in our DFT code (84 atoms): 26 s on 16 vCPUs (AMD EPYC).", "rev-vdW-DF2 single point on a slab in our DFT code, with a search for lower electronic states, 3 runs (84 to 94 atoms): 15 to 2,459 s each on 16 vCPUs (AMD EPYC, Intel Xeon).", "r²SCAN+rVV10 single point on a slab in our DFT code, with a search for lower electronic states, 2 runs (84 to 94 atoms): 90 to 195 s each on 16 vCPUs (AMD EPYC).", "optB88-vdW single point on a slab in our DFT code, with a search for lower electronic states, 2 runs (84 to 94 atoms): 30 to 71 s each on 16 vCPUs (AMD EPYC, Intel Xeon).", "RPBE single point on a slab in our DFT code, with a search for lower electronic states, 2 runs (84 to 94 atoms): 39 to 57 s each on 16 vCPUs (AMD EPYC, Intel Xeon).", "searches for saddles and their ends with a learned potential, and not DFT (94 atoms): 26 s on one shared H100.", "rev-vdW-DF2 force constants of an adsorbate by finite differences in our DFT code, 2 runs (94 atoms): 510 to 548 s each on 16 vCPUs (Intel Xeon)."]}